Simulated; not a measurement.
{"formula": "Cs2PtF6", "space_group": "Fm-3m", "property": "band gap under pressure", "method": {"name": "r²SCAN, from cells of slightly less and more volume with the shape and atoms relaxed, at 0 K", "program": "dft", "known_error": "In our tests of r²SCAN on nine mostly stiff crystals without moments, the gap's dE/d ln V was on average 1.0 eV from the measured one and its dE/dP 7 meV per GPa, though a soft crystal's error per GPa can be many times that."}, "notes": ["The slopes leave out spin–orbit coupling, which can change them.", "The remaining notes are on the crystal's structure and ground state.", "In our tests on compounds of Rh, Ir, Pd, Pt or Au with oxygen or a halogen, the gap in r²SCAN was typically 30 to 50% narrower than HSE06's, which may itself be too wide.", "With spin–orbit coupling a gap in r²SCAN is usually too narrow, so it needn't be nearer the real one than the gap without."], "caution": "Some of these results are doubtful; see the notes after them.", "values": {"gap_slope_with_pressure_meV_per_GPa": -23.0, "gap_slope_with_log_volume_eV": 0.4, "least_direct_gap_slope_with_log_volume_eV": 0.24, "hydrostatic_bulk_modulus_GPa": 17.2}, "structure": {"cell": {"a": 9.033}, "sites": [["Cs", "8c", 0.25, 0.25, 0.25], ["Pt", "4a", 0, 0, 0], ["F", "24e", 0.2157, 0, 0]], "relaxed_in": "r²SCAN", "starting_structure": "a calculated one from the Materials Project"}, "ground_state": {"method": "r²SCAN", "program": "dft", "energy_above_hull_meV_per_atom": 0, "band_gap_eV": 3.35, "band_gap_with_spin_orbit_eV": 3.06, "magnetic_order": "none"}, "notes_on_the_results": {"notes": ["With 2% less and more volume (steps of 0.02 in ln V), and the shape and atoms relaxed, the pressure changes by +0.36 and −0.33 GPa, which is a bulk modulus of 17.2 GPa.", "The r²SCAN gap changes by −8 meV when squeezed and by +7 meV when stretched, so dE/d ln V is 0.40 eV and dE/dP is −23.0 meV per GPa.", "The least direct gap changes by −5 meV when squeezed and by +5 meV when stretched, so its dE/d ln V is 0.24 eV and its dE/dP is −14.1 meV per GPa.", "A slope of under 1 eV in the volume is within the method's error, so even its sign is unsure."]}, "run_times": {"this_property": ["r²SCAN relaxation in a fixed cell, 3 runs (9 atoms, 6×6×6 k-mesh): from 8 s (2 steps) to 13 s (3 steps) on 4 vCPUs (AMD EPYC), summing to 31 s.", "r²SCAN single point with band energies, 3 runs (9 atoms, 4×4×4 k-mesh, bands at 22 k-points): 7 s each on 4 vCPUs (AMD EPYC), summing to 21 s.", "Together these used 3.5 vCPU-minutes."]}}